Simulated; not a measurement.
{"series": "on β-Si₃N₄(0001) with 6.0 NH₂ and 6.0 NH per nm²: first SiH₂Cl₂ binds at N–H and loses Cl as HCl; and in this step HY replaces the grafted group's Cl with Y, releasing HCl", "what_changes": "the molecule HY", "about": "These values are gathered from the members' own records, and the series may have further members that aren't given here. A pair of members is compared in the methods that have both. The methods disagree on it if two put it in opposite orders, each by more than any stated margin, and it's otherwise too close to tell if one is within that margin. Signs are counted likewise. A percentage is null where the mean size is within the margin. Agreement between methods doesn't show that they're right.", "quantities": [{"quantity": "the barrier from the lowest earlier minimum on the surface to the saddle, in eV"}, {"quantity": "the saddle's energy from the gas, in eV"}, {"quantity": "the adsorption energy, in eV", "methods_and_checks": ["Plane-wave PAW DFT on slabs in the DFT code, with no zero-point terms. A learned potential proposed the structures, r²SCAN+rVV10 converged them, and any other method is a single point on those. This sort of step missed our check against measurements. Against 4 measured apparent activation energies, of silanes with silica's OH and of water with Al–CH₃, with zero-point terms added, r²SCAN+rVV10 was off by 0.27 eV on average (31% of their mean size), and too low in 2. On the same structures the error was 0.26 eV (30%) in HSE06-D3(BJ), 0.28 eV (33%) in rev-vdW-DF2, 0.48 eV (56%) in RPBE. Of 5 differences over 0.3 eV between those cases, r²SCAN+rVV10 had the right sign in 3, and was off by 0.45 eV (55%) on average. One reference was measured in supercritical CO₂, and one is our slope through two measured rates. No barrier of a metal precursor, or on a nitride, was checked. As a rough test of energies, one molecule's ligand exchanges in r²SCAN+rVV10 released this share of a whole cycle's measured heat, which includes the film's condensation: 72% for Al₂O₃. RPBE has no dispersion term, so can put a state that dispersion binds, as it does a large adsorbed molecule, far too high. The methods' agreement is therefore also counted without it. A value “on a cluster” is a hybrid's on the slab, corrected to the named method on a cluster that is cut from it, and so isn't independent of that hybrid's."], "members": [{"member": "NH₃", "r²SCAN+rVV10": -0.32, "CCSD(T) on a cluster": -0.28, "HSE06-D3(BJ)": -0.32, "rev-vdW-DF2": -0.29, "RPBE": -0.01, "ωB97M-V": -0.3}, {"member": "N₂H₄", "note": "Its own record lists a doubt.", "r²SCAN+rVV10": -0.47, "CCSD(T) on a cluster": -0.45, "HSE06-D3(BJ)": -0.4, "rev-vdW-DF2": -0.37, "RPBE": 0.16, "ωB97M-V": -0.45}], "agreement": {"margin": 0.03, "all methods but CCSD(T) on a cluster and RPBE": {"on_each_member's_sign": {"agree": 2, "disagree": 0}, "on_each_pair's_order": {"agree": 1, "disagree": 0}}, "all methods": {"on_each_member's_sign": {"agree": 0, "disagree": 1, "too_close_to_tell": 1}, "on_each_pair's_order": {"agree": 0, "disagree": 1}}, "HSE06-D3(BJ) against r²SCAN+rVV10": {"on_each_member's_sign": {"agree": 2, "disagree": 0}, "on_each_pair's_order": {"agree": 1, "disagree": 0}, "mean_difference": 0.035, "mean_absolute_difference_as_percent_of_the_mean_size": 8.9, "mean_absolute_difference_in_changes_between_members_as_percent_of_their_mean_size": 46.7}, "rev-vdW-DF2 against r²SCAN+rVV10": {"on_each_member's_sign": {"agree": 2, "disagree": 0}, "on_each_pair's_order": {"agree": 1, "disagree": 0}, "mean_difference": 0.065, "mean_absolute_difference_as_percent_of_the_mean_size": 16.5, "mean_absolute_difference_in_changes_between_members_as_percent_of_their_mean_size": 46.7}, "ωB97M-V against r²SCAN+rVV10": {"on_each_member's_sign": {"agree": 2, "disagree": 0}, "on_each_pair's_order": {"agree": 1, "disagree": 0}, "mean_difference": 0.02, "mean_absolute_difference_as_percent_of_the_mean_size": 5.1, "mean_absolute_difference_in_changes_between_members_as_percent_of_their_mean_size": 0.0}, "CCSD(T) on a cluster against r²SCAN+rVV10": {"on_each_member's_sign": {"agree": 2, "disagree": 0}, "on_each_pair's_order": {"agree": 1, "disagree": 0}, "mean_difference": 0.03, "mean_absolute_difference_as_percent_of_the_mean_size": 7.6, "mean_absolute_difference_in_changes_between_members_as_percent_of_their_mean_size": 13.3}, "RPBE against r²SCAN+rVV10": {"on_each_member's_sign": {"agree": 0, "disagree": 1, "too_close_to_tell": 1}, "on_each_pair's_order": {"agree": 0, "disagree": 1}, "mean_difference": 0.47, "mean_absolute_difference_as_percent_of_the_mean_size": 119.0, "mean_absolute_difference_in_changes_between_members_as_percent_of_their_mean_size": 213.3}}}, {"quantity": "the reaction energy, in eV", "methods_and_checks": ["Plane-wave PAW DFT on slabs in the DFT code, with no zero-point terms. A learned potential proposed the structures, r²SCAN+rVV10 converged them, and any other method is a single point on those. This sort of step missed our check against measurements. Against 4 measured apparent activation energies, of silanes with silica's OH and of water with Al–CH₃, with zero-point terms added, r²SCAN+rVV10 was off by 0.27 eV on average (31% of their mean size), and too low in 2. On the same structures the error was 0.26 eV (30%) in HSE06-D3(BJ), 0.28 eV (33%) in rev-vdW-DF2, 0.48 eV (56%) in RPBE. Of 5 differences over 0.3 eV between those cases, r²SCAN+rVV10 had the right sign in 3, and was off by 0.45 eV (55%) on average. One reference was measured in supercritical CO₂, and one is our slope through two measured rates. No barrier of a metal precursor, or on a nitride, was checked. As a rough test of energies, one molecule's ligand exchanges in r²SCAN+rVV10 released this share of a whole cycle's measured heat, which includes the film's condensation: 72% for Al₂O₃. RPBE has no dispersion term, so can put a state that dispersion binds, as it does a large adsorbed molecule, far too high. The methods' agreement is therefore also counted without it. A value “on a cluster” is a hybrid's on the slab, corrected to the named method on a cluster that is cut from it, and so isn't independent of that hybrid's."], "members": [{"member": "NH₃", "r²SCAN+rVV10": 0.61, "CCSD(T) on a cluster": 0.56, "HSE06-D3(BJ)": 0.63, "rev-vdW-DF2": 0.59, "RPBE": 0.64, "ωB97M-V": 0.58}, {"member": "N₂H₄", "note": "Its own record lists a doubt.", "r²SCAN+rVV10": 0.47, "CCSD(T) on a cluster": 0.43, "HSE06-D3(BJ)": 0.53, "rev-vdW-DF2": 0.47, "RPBE": 0.69, "ωB97M-V": 0.46}], "agreement": {"margin": 0.03, "all methods but CCSD(T) on a cluster and RPBE": {"on_each_member's_sign": {"agree": 2, "disagree": 0}, "on_each_pair's_order": {"agree": 1, "disagree": 0}}, "all methods": {"on_each_member's_sign": {"agree": 2, "disagree": 0}, "on_each_pair's_order": {"agree": 0, "disagree": 1}}, "HSE06-D3(BJ) against r²SCAN+rVV10": {"on_each_member's_sign": {"agree": 2, "disagree": 0}, "on_each_pair's_order": {"agree": 1, "disagree": 0}, "mean_difference": 0.04, "mean_absolute_difference_as_percent_of_the_mean_size": 7.4, "mean_absolute_difference_in_changes_between_members_as_percent_of_their_mean_size": 28.6}, "rev-vdW-DF2 against r²SCAN+rVV10": {"on_each_member's_sign": {"agree": 2, "disagree": 0}, "on_each_pair's_order": {"agree": 1, "disagree": 0}, "mean_difference": -0.01, "mean_absolute_difference_as_percent_of_the_mean_size": 1.9, "mean_absolute_difference_in_changes_between_members_as_percent_of_their_mean_size": 14.3}, "ωB97M-V against r²SCAN+rVV10": {"on_each_member's_sign": {"agree": 2, "disagree": 0}, "on_each_pair's_order": {"agree": 1, "disagree": 0}, "mean_difference": -0.02, "mean_absolute_difference_as_percent_of_the_mean_size": 3.7, "mean_absolute_difference_in_changes_between_members_as_percent_of_their_mean_size": 14.3}, "CCSD(T) on a cluster against r²SCAN+rVV10": {"on_each_member's_sign": {"agree": 2, "disagree": 0}, "on_each_pair's_order": {"agree": 1, "disagree": 0}, "mean_difference": -0.045, "mean_absolute_difference_as_percent_of_the_mean_size": 8.3, "mean_absolute_difference_in_changes_between_members_as_percent_of_their_mean_size": 7.1}, "RPBE against r²SCAN+rVV10": {"on_each_member's_sign": {"agree": 2, "disagree": 0}, "on_each_pair's_order": {"agree": 0, "disagree": 1}, "mean_difference": 0.125, "mean_absolute_difference_as_percent_of_the_mean_size": 23.1, "mean_absolute_difference_in_changes_between_members_as_percent_of_their_mean_size": 135.7}}}]}